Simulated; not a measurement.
{"formula": "TlFeVSe3", "space_group": "P2_1/m", "property": "band gap", "method": {"name": "HSE06, without phonons or spin–orbit coupling, but for the values that name the coupling", "program": "dft", "known_error": "In our tests on 44 magnetic insulators of 3d metals, HSE06 missed the measured gap, mostly an edge of absorption, by 0.7 eV on average, and was usually too wide."}, "notes": ["Whether the gap is direct is judged in the zone of the magnetic cell, which is twice as large as the crystal's primitive cell and folds its bands.", "HSE06 can open a false gap in a magnetic chalcogenide, pnictide or intermetallic compound of V, Cr, Fe, Co or Ni that is really a metal, or make a real gap far too wide: in one of our tests three times the measured one.", "That is with the moments along c, and is only an estimate, since a magnet's band edges may be other states in the two methods.", "The remaining notes are on the crystal's structure and ground state.", "r²SCAN's large moments can open a gap in a chalcogenide or pnictide of Fe, Co or Ni that is really a metal, as FeSe is, though a real gap may also be over twice as wide.", "r²SCAN can choose the wrong magnetic order, or give one to a crystal that really has none."], "caution": "The crystal's structure or ground state is in some doubt; see the notes after the results.", "structure": {"cell": {"a": 8.247, "b": 3.789, "c": 9.855, "beta": 113.6}, "sites": [["Tl", "2e", 0.0184, 0.25, 0.2431], ["Fe", "2e", 0.4627, 0.25, 0.8741], ["V", "2e", 0.5399, 0.25, 0.3378], ["Se", "2e", 0.2365, 0.25, 0.6377], ["Se", "2e", 0.3299, 0.25, 0.0568], ["Se", "2e", 0.657, 0.25, 0.6254]], "relaxed_in": "r²SCAN", "starting_structure": "a calculated one from the Alexandria database"}, "values": {"band_gap_eV": 0.78, "gap_type": "indirect", "least_direct_gap_eV": 0.84, "band_gap_with_spin_orbit_eV": 0.76}, "ground_state": {"method": "r²SCAN", "program": "dft", "energy_above_hull_meV_per_atom": 0, "band_gap_eV": 0.49, "band_gap_with_spin_orbit_eV": 0.48, "magnetic_order": "antiferromagnetic"}, "notes_on_the_results": {"notes": ["The gap with spin–orbit coupling is HSE06's, less the 0.02 eV that the coupling takes from the gap in r²SCAN on this structure.", "The coupling changes the ground state's gap by at most a third, and on average narrows its direct gaps by under a third of the least one, so the bands are taken not to be inverted by it.", "The remaining notes are on the crystal's structure and ground state.", "The ground state's band edges weren't searched for again with spin–orbit coupling, so its gap with that may be too wide."]}, "run_times": {"this_property": ["HSE06 single point with band energies, 2 runs (24 atoms, 18 k-points, bands at 13 k-points, spin-polarised): 2.9 to 3.0 min each on 32 vCPUs (Intel Xeon).", "PBEsol+U single point, 4 runs (24 atoms, 6 k-points, spin-polarised): 17 to 25 s each on 4 vCPUs (Intel Xeon), summing to 82 s.", "PBEsol+U search for the lowest filling of the orbitals (24 atoms, 6 k-points, spin-polarised, light settings): 4.6 min on 4 vCPUs (Intel Xeon).", "Together these used 3.5 vCPU-hours."]}}